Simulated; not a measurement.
{"series": "Wet etching of Sn(OH)₃–OSn(OH)₃, with 3 further water molecules", "what_changes": "the etchant", "about": "These values are gathered from the members' own records, and the series may have further members that aren't given here. A pair of members is compared in the methods that have both. The methods disagree on it if two put it in opposite orders, each by more than any stated margin, and it's otherwise too close to tell if one is within that margin. Signs are counted likewise. A percentage is null where the mean size is within the margin. Agreement between methods doesn't show that they're right.", "quantities": [{"quantity": "the free-energy barrier at 25 °C, in kJ/mol, as the largest rise from the separate reactants, their complex or an intermediate", "methods_and_checks": ["Each cluster is a free molecule, whose name gives the bond that breaks after a dash, or as atoms 1 and 2 of its SMILES, and one step's rate isn't a film's etch rate. The functionals' values are def2-TZVPD single points by PySCF 2.15.1, in SMD water unless another continuum is named, on B3LYP-D4's structures, which a learned potential proposed, and with B3LYP-D4's vibrations. Any CCSD(T) is Psi4 1.11's DLPNO, with MP2's correction to the basis limit and ωB97M-V's solvation. The separate reactants are the cluster alone, and the etchant with its waters, each at 1 mol/L but for water, which is pure. Every method's barrier is along the path whose top is the lowest found by ωB97M-V, though it may start from a minimum beside that path, and every method's highest free energy is on that same path, which needn't be the lowest by the other methods. These calculations missed their check against measurements. ωB97M-V's barriers are 13 kJ/mol (17%) off on average for molecules in water, and order 49 of 53 clearly different pairs rightly, but its differences are about as far off as the measured ones are large. Against films' etch rates it's 27 kJ/mol (30%) off for Si, Ge and their compounds, and 44 (54%) too low for metals' oxides. It orders only 24 of 35 clear pairs of films rightly, and wrongly makes nitride faster than silica in dilute HF, and Ge slower than Si in H₂O₂.", "A metal starts with at most four neighbours here, fewer than it has in many solids, and so may react far more easily than its film. Its levels include its uptake of water, which is taken to be fast, so they aren't like for like with a nonmetal's. It can take up only the case's own few waters, which it shares with any second metal, so it may still have too few.", {"for": ["OH⁻", "H₃O⁺ (hydrolysis)", "water, helped by NH₃"], "about": "Water's own path also runs in such a bath, so a barrier above water's doesn't mean that this etchant slows the step."}, {"for": ["two HF", "HF with H₃O⁺", "HF₂⁻ with NH₄⁺", "H₂SO₄", "HCl", "HBr"], "about": "The etchant's parts start together, and the cost of bringing them together from a dilute bath is left out."}], "members": [{"member": "water", "note": "Hydrolysis.", "ωB97M-V": 47.2, "PBE0-D3(BJ)": 44.1, "r²SCAN-D4": 47.0, "LC-ωPBE-D3(BJ)": 48.0, "ωB97M-V in C-PCM": 48.2}, {"member": "OH⁻", "note": "Hydrolysis.", "ωB97M-V": 45.2, "PBE0-D3(BJ)": 42.7, "r²SCAN-D4": 45.4, "LC-ωPBE-D3(BJ)": 45.9, "ωB97M-V in C-PCM": 46.9}, {"member": "H₃O⁺ (hydrolysis)", "note": "Hydrolysis.", "ωB97M-V": 48.9, "PBE0-D3(BJ)": 40.8, "r²SCAN-D4": 44.6, "LC-ωPBE-D3(BJ)": 47.4, "ωB97M-V in C-PCM": 54.7}, {"member": "HF", "note": "Binding first.", "ωB97M-V": 48.9, "PBE0-D3(BJ)": 43.9, "r²SCAN-D4": 48.4, "LC-ωPBE-D3(BJ)": 48.9, "ωB97M-V in C-PCM": 43.8}, {"member": "F⁻", "note": "Binding first.", "ωB97M-V": 47.9, "PBE0-D3(BJ)": 43.1, "r²SCAN-D4": 48.7, "LC-ωPBE-D3(BJ)": 47.4, "ωB97M-V in C-PCM": 47.4}, {"member": "HF₂⁻", "note": "Binding first.", "ωB97M-V": 53.7, "PBE0-D3(BJ)": 50.9, "r²SCAN-D4": 56.5, "LC-ωPBE-D3(BJ)": 56.4, "ωB97M-V in C-PCM": 51.0}, {"member": "two HF", "note": "Binding first. Its zero leaves out the coming together of HF and HF from a dilute bath, whose free energy is +4 kJ/mol by ωB97M-V at 1 mol/L, from three waters round each.", "ωB97M-V": 63.5, "PBE0-D3(BJ)": 63.7, "r²SCAN-D4": 67.0, "LC-ωPBE-D3(BJ)": 69.1, "ωB97M-V in C-PCM": 74.7}, {"member": "HF with H₃O⁺", "note": "Binding first. Its zero leaves out the coming together of HF and H₃O⁺ from a dilute bath, whose free energy is +21 kJ/mol by ωB97M-V at 1 mol/L, from three waters round each. Its record lists a doubt.", "ωB97M-V": 46.8, "PBE0-D3(BJ)": 41.4, "r²SCAN-D4": 44.6, "LC-ωPBE-D3(BJ)": 45.1, "ωB97M-V in C-PCM": 46.1}, {"member": "HF₂⁻ with NH₄⁺", "note": "Binding first. Its zero leaves out the coming together of HF₂⁻ and NH₄⁺ from a dilute bath, whose free energy is +11 kJ/mol by ωB97M-V at 1 mol/L, from three waters round each.", "ωB97M-V": 49.7, "PBE0-D3(BJ)": 46.9, "r²SCAN-D4": 53.7, "LC-ωPBE-D3(BJ)": 52.9, "ωB97M-V in C-PCM": 49.0}, {"member": "H₃PO₄", "note": "Binding first. Its record lists a doubt.", "ωB97M-V": 49.4, "PBE0-D3(BJ)": 41.3, "r²SCAN-D4": 47.9, "LC-ωPBE-D3(BJ)": 45.5, "ωB97M-V in C-PCM": 61.2}, {"member": "H₂PO₄⁻", "note": "Binding first. Its record lists a doubt.", "ωB97M-V": 43.1, "PBE0-D3(BJ)": 36.1, "r²SCAN-D4": 41.6, "LC-ωPBE-D3(BJ)": 41.2, "ωB97M-V in C-PCM": 39.9}, {"member": "H₂SO₄", "note": "Binding first. Its zero leaves out the coming together of HSO₄⁻ and H₃O⁺ from a dilute bath, whose free energy is +21 kJ/mol by ωB97M-V at 1 mol/L, from three waters round each.", "ωB97M-V": 53.9, "PBE0-D3(BJ)": 48.2, "r²SCAN-D4": 53.1, "LC-ωPBE-D3(BJ)": 53.5, "ωB97M-V in C-PCM": 65.2}, {"member": "HCl", "note": "Binding first. Its zero leaves out the coming together of Cl⁻ and H₃O⁺ from a dilute bath, whose free energy is +22 kJ/mol by ωB97M-V at 1 mol/L, from three waters round each.", "ωB97M-V": 46.4, "PBE0-D3(BJ)": 42.4, "r²SCAN-D4": 46.4, "LC-ωPBE-D3(BJ)": 48.4, "ωB97M-V in C-PCM": 42.6}, {"member": "HBr", "note": "Binding first. Its zero leaves out the coming together of Br⁻ and H₃O⁺ from a dilute bath, whose free energy is +25 kJ/mol by ωB97M-V at 1 mol/L, from three waters round each.", "ωB97M-V": 49.0, "PBE0-D3(BJ)": 43.9, "r²SCAN-D4": 47.7, "LC-ωPBE-D3(BJ)": 50.2, "ωB97M-V in C-PCM": 48.2}, {"member": "Cl⁻", "note": "Binding first.", "ωB97M-V": 46.2, "PBE0-D3(BJ)": 41.1, "r²SCAN-D4": 46.3, "LC-ωPBE-D3(BJ)": 46.5, "ωB97M-V in C-PCM": 41.5}, {"member": "NH₃", "note": "Binding first.", "ωB97M-V": 55.6, "PBE0-D3(BJ)": 52.6, "r²SCAN-D4": 58.2, "LC-ωPBE-D3(BJ)": 56.7, "ωB97M-V in C-PCM": 59.5}, {"member": "water, helped by NH₃", "note": "Hydrolysis.", "ωB97M-V": 47.2, "PBE0-D3(BJ)": 44.6, "r²SCAN-D4": 48.1, "LC-ωPBE-D3(BJ)": 48.0, "ωB97M-V in C-PCM": 45.9}, {"member": "NH₂OH, by its O", "note": "Binding first.", "ωB97M-V": 41.9, "PBE0-D3(BJ)": 35.0, "r²SCAN-D4": 40.3, "LC-ωPBE-D3(BJ)": 38.5, "ωB97M-V in C-PCM": 38.5}, {"member": "HO₂⁻, keeping its O–O bond", "note": "Binding first. Its record lists a doubt.", "ωB97M-V": 44.7, "PBE0-D3(BJ)": 39.9, "r²SCAN-D4": 43.7, "LC-ωPBE-D3(BJ)": 45.0, "ωB97M-V in C-PCM": 47.3}, {"member": "H₂O₂, keeping its O–O bond", "note": "Binding first.", "ωB97M-V": 41.2, "PBE0-D3(BJ)": 37.6, "r²SCAN-D4": 39.8, "LC-ωPBE-D3(BJ)": 41.9, "ωB97M-V in C-PCM": 40.6}, {"member": "acetic acid", "note": "Binding first.", "ωB97M-V": 47.9, "PBE0-D3(BJ)": 44.4, "r²SCAN-D4": 48.2, "LC-ωPBE-D3(BJ)": 45.6, "ωB97M-V in C-PCM": 56.1}, {"member": "oxalic acid", "note": "Binding first. Its record lists a doubt.", "ωB97M-V": 54.9, "PBE0-D3(BJ)": 53.4, "r²SCAN-D4": 57.1, "LC-ωPBE-D3(BJ)": 60.0, "ωB97M-V in C-PCM": 51.6}], "agreement": {"margin": 4.0, "all methods": {"on_each_member's_sign": {"agree": 22, "disagree": 0}, "on_each_pair's_order": {"agree": 90, "disagree": 12, "too_close_to_tell": 129}}, "PBE0-D3(BJ) against ωB97M-V": {"on_each_member's_sign": {"agree": 22, "disagree": 0}, "on_each_pair's_order": {"agree": 116, "disagree": 0, "too_close_to_tell": 115}, "mean_difference": -4.33, "mean_absolute_difference_as_percent_of_the_mean_size": 8.9, "mean_absolute_difference_in_changes_between_members_as_percent_of_their_mean_size": 43.4}, "r²SCAN-D4 against ωB97M-V": {"on_each_member's_sign": {"agree": 22, "disagree": 0}, "on_each_pair's_order": {"agree": 122, "disagree": 0, "too_close_to_tell": 109}, "mean_difference": 0.05, "mean_absolute_difference_as_percent_of_the_mean_size": 3.1, "mean_absolute_difference_in_changes_between_members_as_percent_of_their_mean_size": 41.4}, "LC-ωPBE-D3(BJ) against ωB97M-V": {"on_each_member's_sign": {"agree": 22, "disagree": 0}, "on_each_pair's_order": {"agree": 118, "disagree": 0, "too_close_to_tell": 113}, "mean_difference": 0.405, "mean_absolute_difference_as_percent_of_the_mean_size": 3.7, "mean_absolute_difference_in_changes_between_members_as_percent_of_their_mean_size": 49.5}, "ωB97M-V in C-PCM against ωB97M-V": {"on_each_member's_sign": {"agree": 22, "disagree": 0}, "on_each_pair's_order": {"agree": 103, "disagree": 4, "too_close_to_tell": 124}, "mean_difference": 1.21, "mean_absolute_difference_as_percent_of_the_mean_size": 8.2, "mean_absolute_difference_in_changes_between_members_as_percent_of_their_mean_size": 107.1}}}, {"quantity": "the path's highest free energy above the separate reactants at 25 °C, in kJ/mol", "methods_and_checks": ["Each cluster is a free molecule, whose name gives the bond that breaks after a dash, or as atoms 1 and 2 of its SMILES, and one step's rate isn't a film's etch rate. The functionals' values are def2-TZVPD single points by PySCF 2.15.1, in SMD water unless another continuum is named, on B3LYP-D4's structures, which a learned potential proposed, and with B3LYP-D4's vibrations. Any CCSD(T) is Psi4 1.11's DLPNO, with MP2's correction to the basis limit and ωB97M-V's solvation. The separate reactants are the cluster alone, and the etchant with its waters, each at 1 mol/L but for water, which is pure. Every method's barrier is along the path whose top is the lowest found by ωB97M-V, though it may start from a minimum beside that path, and every method's highest free energy is on that same path, which needn't be the lowest by the other methods. These calculations missed their check against measurements. ωB97M-V's barriers are 13 kJ/mol (17%) off on average for molecules in water, and order 49 of 53 clearly different pairs rightly, but its differences are about as far off as the measured ones are large. Against films' etch rates it's 27 kJ/mol (30%) off for Si, Ge and their compounds, and 44 (54%) too low for metals' oxides. It orders only 24 of 35 clear pairs of films rightly, and wrongly makes nitride faster than silica in dilute HF, and Ge slower than Si in H₂O₂.", "A metal starts with at most four neighbours here, fewer than it has in many solids, and so may react far more easily than its film. Its levels include its uptake of water, which is taken to be fast, so they aren't like for like with a nonmetal's. It can take up only the case's own few waters, which it shares with any second metal, so it may still have too few.", {"for": ["OH⁻", "H₃O⁺ (hydrolysis)", "water, helped by NH₃"], "about": "Water's own path also runs in such a bath, so a barrier above water's doesn't mean that this etchant slows the step."}, {"for": ["two HF", "HF with H₃O⁺", "HF₂⁻ with NH₄⁺", "H₂SO₄", "HCl", "HBr"], "about": "The etchant's parts start together, and the cost of bringing them together from a dilute bath is left out."}], "members": [{"member": "water", "ωB97M-V": -48.9, "PBE0-D3(BJ)": -31.2, "r²SCAN-D4": -60.1, "LC-ωPBE-D3(BJ)": -43.3, "ωB97M-V in C-PCM": -55.4}, {"member": "OH⁻", "ωB97M-V": -109.0, "PBE0-D3(BJ)": -85.8, "r²SCAN-D4": -115.5, "LC-ωPBE-D3(BJ)": -98.2, "ωB97M-V in C-PCM": -123.3}, {"member": "H₃O⁺ (hydrolysis)", "ωB97M-V": -43.6, "PBE0-D3(BJ)": -29.8, "r²SCAN-D4": -54.4, "LC-ωPBE-D3(BJ)": -38.7, "ωB97M-V in C-PCM": -44.7}, {"member": "HF", "ωB97M-V": -57.3, "PBE0-D3(BJ)": -37.4, "r²SCAN-D4": -63.9, "LC-ωPBE-D3(BJ)": -52.2, "ωB97M-V in C-PCM": -58.9}, {"member": "F⁻", "ωB97M-V": -65.2, "PBE0-D3(BJ)": -46.6, "r²SCAN-D4": -75.9, "LC-ωPBE-D3(BJ)": -56.7, "ωB97M-V in C-PCM": -82.7}, {"member": "HF₂⁻", "ωB97M-V": -69.1, "PBE0-D3(BJ)": -47.6, "r²SCAN-D4": -85.9, "LC-ωPBE-D3(BJ)": -54.9, "ωB97M-V in C-PCM": -86.0}, {"member": "two HF", "ωB97M-V": -71.4, "PBE0-D3(BJ)": -54.2, "r²SCAN-D4": -81.0, "LC-ωPBE-D3(BJ)": -67.5, "ωB97M-V in C-PCM": -75.9}, {"member": "HF with H₃O⁺", "ωB97M-V": -81.9, "PBE0-D3(BJ)": -60.6, "r²SCAN-D4": -83.8, "LC-ωPBE-D3(BJ)": -75.7}, {"member": "HF₂⁻ with NH₄⁺", "ωB97M-V": -79.0, "PBE0-D3(BJ)": -57.8, "r²SCAN-D4": -92.5, "LC-ωPBE-D3(BJ)": -69.9, "ωB97M-V in C-PCM": -89.8}, {"member": "H₃PO₄", "ωB97M-V": -67.4, "PBE0-D3(BJ)": -58.1, "r²SCAN-D4": -82.8, "LC-ωPBE-D3(BJ)": -68.5, "ωB97M-V in C-PCM": -65.8}, {"member": "H₂PO₄⁻", "ωB97M-V": -81.5, "PBE0-D3(BJ)": -71.2, "r²SCAN-D4": -96.8, "LC-ωPBE-D3(BJ)": -83.8, "ωB97M-V in C-PCM": -95.1}, {"member": "H₂SO₄", "ωB97M-V": -88.1, "PBE0-D3(BJ)": -71.2, "r²SCAN-D4": -93.2, "LC-ωPBE-D3(BJ)": -84.4, "ωB97M-V in C-PCM": -93.1}, {"member": "HCl", "ωB97M-V": -74.8, "PBE0-D3(BJ)": -53.8, "r²SCAN-D4": -77.7, "LC-ωPBE-D3(BJ)": -67.1, "ωB97M-V in C-PCM": -85.5}, {"member": "HBr", "ωB97M-V": -69.5, "PBE0-D3(BJ)": -50.2, "r²SCAN-D4": -73.3, "LC-ωPBE-D3(BJ)": -62.9, "ωB97M-V in C-PCM": -77.5}, {"member": "Cl⁻", "ωB97M-V": -49.4, "PBE0-D3(BJ)": -34.3, "r²SCAN-D4": -62.6, "LC-ωPBE-D3(BJ)": -40.4, "ωB97M-V in C-PCM": -71.3}, {"member": "NH₃", "ωB97M-V": -55.8, "PBE0-D3(BJ)": -38.0, "r²SCAN-D4": -65.7, "LC-ωPBE-D3(BJ)": -49.1, "ωB97M-V in C-PCM": -68.1}, {"member": "water, helped by NH₃", "ωB97M-V": -78.9, "PBE0-D3(BJ)": -64.2, "r²SCAN-D4": -94.7, "LC-ωPBE-D3(BJ)": -77.1, "ωB97M-V in C-PCM": -88.2}, {"member": "NH₂OH, by its O", "ωB97M-V": -67.5, "PBE0-D3(BJ)": -53.5, "r²SCAN-D4": -82.9, "LC-ωPBE-D3(BJ)": -65.6, "ωB97M-V in C-PCM": -74.9}, {"member": "HO₂⁻, keeping its O–O bond", "ωB97M-V": -89.8, "PBE0-D3(BJ)": -73.2, "r²SCAN-D4": -102.4, "LC-ωPBE-D3(BJ)": -80.6, "ωB97M-V in C-PCM": -110.2}, {"member": "H₂O₂, keeping its O–O bond", "ωB97M-V": -38.5, "PBE0-D3(BJ)": -26.0, "r²SCAN-D4": -57.7, "LC-ωPBE-D3(BJ)": -32.9, "ωB97M-V in C-PCM": -48.2}, {"member": "acetic acid", "ωB97M-V": -62.8, "PBE0-D3(BJ)": -46.5, "r²SCAN-D4": -75.6, "LC-ωPBE-D3(BJ)": -59.0, "ωB97M-V in C-PCM": -68.1}, {"member": "oxalic acid", "ωB97M-V": -74.3, "PBE0-D3(BJ)": -62.7, "r²SCAN-D4": -90.7, "LC-ωPBE-D3(BJ)": -74.1, "ωB97M-V in C-PCM": -65.9}]}, {"quantity": "the free energy of the whole reaction with the neutral reagent, between separate molecules with no explicit water at 25 °C, in kJ/mol", "methods_and_checks": ["Each cluster is a free molecule, whose name gives the bond that breaks after a dash, or as atoms 1 and 2 of its SMILES, and one step's rate isn't a film's etch rate. The functionals' values are def2-TZVPD single points by PySCF 2.15.1, in SMD water unless another continuum is named, on B3LYP-D4's structures, which a learned potential proposed, and with B3LYP-D4's vibrations. Any CCSD(T) is Psi4 1.11's DLPNO, with MP2's correction to the basis limit and ωB97M-V's solvation. The separate reactants are the cluster alone, and the etchant with its waters, each at 1 mol/L but for water, which is pure.", "Against eight measured equilibria, ωB97M-V's net reactions are 28 kJ/mol (109%) too favourable for the four in which HF replaces a borate's OH, and 6 (47%) off on average for the rest.", {"for": ["HF"], "about": "Against the NBS tables (Wagman et al., J. Phys. Chem. Ref. Data 11, Suppl. 2, 1982), ωB97M-V in SMD hydrates a lone HF 14 kJ/mol (43%) too weakly, and a water 4 kJ/mol (16%) too strongly, which by itself makes the side with HF too high."}], "members": [{"member": "water", "ωB97M-V": -12.3, "PBE0-D3(BJ)": -11.3, "r²SCAN-D4": -11.2, "LC-ωPBE-D3(BJ)": -11.4, "CCSD(T)": -8.0, "ωB97M-V in C-PCM": -9.2}, {"member": "HF", "ωB97M-V": -36.4, "PBE0-D3(BJ)": -34.4, "r²SCAN-D4": -37.4, "LC-ωPBE-D3(BJ)": -36.9, "CCSD(T)": -28.8, "ωB97M-V in C-PCM": -29.8}, {"member": "H₃PO₄", "ωB97M-V": -15.8, "PBE0-D3(BJ)": -16.9, "r²SCAN-D4": -14.6, "LC-ωPBE-D3(BJ)": -17.3, "CCSD(T)": -12.1, "ωB97M-V in C-PCM": -7.7}, {"member": "H₂SO₄", "ωB97M-V": -23.0, "PBE0-D3(BJ)": -23.7, "r²SCAN-D4": -21.8, "LC-ωPBE-D3(BJ)": -23.5, "CCSD(T)": -19.0, "ωB97M-V in C-PCM": -10.1}, {"member": "HCl", "ωB97M-V": -66.0, "PBE0-D3(BJ)": -70.0, "r²SCAN-D4": -65.9, "LC-ωPBE-D3(BJ)": -63.0, "CCSD(T)": -60.8, "ωB97M-V in C-PCM": -59.3}, {"member": "HBr", "ωB97M-V": -77.8, "PBE0-D3(BJ)": -84.1, "r²SCAN-D4": -78.8, "LC-ωPBE-D3(BJ)": -75.0, "CCSD(T)": -73.4, "ωB97M-V in C-PCM": -72.2}, {"member": "NH₃", "ωB97M-V": 7.7, "PBE0-D3(BJ)": 7.1, "r²SCAN-D4": 12.5, "LC-ωPBE-D3(BJ)": 8.0, "CCSD(T)": 12.1, "ωB97M-V in C-PCM": 13.5}, {"member": "NH₂OH, by its O", "ωB97M-V": 6.8, "PBE0-D3(BJ)": 8.1, "r²SCAN-D4": 5.3, "LC-ωPBE-D3(BJ)": 8.8, "CCSD(T)": 10.6, "ωB97M-V in C-PCM": 9.1}, {"member": "H₂O₂, keeping its O–O bond", "ωB97M-V": 8.7, "PBE0-D3(BJ)": 9.1, "r²SCAN-D4": 5.0, "LC-ωPBE-D3(BJ)": 11.4, "CCSD(T)": 12.4, "ωB97M-V in C-PCM": 11.3}, {"member": "acetic acid", "ωB97M-V": 12.2, "PBE0-D3(BJ)": 12.0, "r²SCAN-D4": 12.4, "LC-ωPBE-D3(BJ)": 11.7, "CCSD(T)": 16.2, "ωB97M-V in C-PCM": 21.0}, {"member": "oxalic acid", "ωB97M-V": -14.2, "PBE0-D3(BJ)": -14.0, "r²SCAN-D4": -15.6, "LC-ωPBE-D3(BJ)": -13.2, "CCSD(T)": -9.0, "ωB97M-V in C-PCM": -12.0}], "agreement": {"margin": 4.0, "all methods": {"on_each_member's_sign": {"agree": 11, "disagree": 0}, "on_each_pair's_order": {"agree": 43, "disagree": 1, "too_close_to_tell": 11}}, "PBE0-D3(BJ) against ωB97M-V": {"on_each_member's_sign": {"agree": 11, "disagree": 0}, "on_each_pair's_order": {"agree": 47, "disagree": 0, "too_close_to_tell": 8}, "mean_difference": -0.727, "mean_absolute_difference_as_percent_of_the_mean_size": 6.3, "mean_absolute_difference_in_changes_between_members_as_percent_of_their_mean_size": 7.6}, "r²SCAN-D4 against ωB97M-V": {"on_each_member's_sign": {"agree": 11, "disagree": 0}, "on_each_pair's_order": {"agree": 47, "disagree": 0, "too_close_to_tell": 8}, "mean_difference": 0.0, "mean_absolute_difference_as_percent_of_the_mean_size": 6.1, "mean_absolute_difference_in_changes_between_members_as_percent_of_their_mean_size": 7.0}, "LC-ωPBE-D3(BJ) against ωB97M-V": {"on_each_member's_sign": {"agree": 11, "disagree": 0}, "on_each_pair's_order": {"agree": 46, "disagree": 0, "too_close_to_tell": 9}, "mean_difference": 0.882, "mean_absolute_difference_as_percent_of_the_mean_size": 5.6, "mean_absolute_difference_in_changes_between_members_as_percent_of_their_mean_size": 5.4}, "CCSD(T) against ωB97M-V": {"on_each_member's_sign": {"agree": 11, "disagree": 0}, "on_each_pair's_order": {"agree": 48, "disagree": 0, "too_close_to_tell": 7}, "mean_difference": 4.57, "mean_absolute_difference_as_percent_of_the_mean_size": 17.9, "mean_absolute_difference_in_changes_between_members_as_percent_of_their_mean_size": 3.3}, "ωB97M-V in C-PCM against ωB97M-V": {"on_each_member's_sign": {"agree": 11, "disagree": 0}, "on_each_pair's_order": {"agree": 45, "disagree": 0, "too_close_to_tell": 10}, "mean_difference": 5.88, "mean_absolute_difference_as_percent_of_the_mean_size": 23.0, "mean_absolute_difference_in_changes_between_members_as_percent_of_their_mean_size": 11.0}}}]}